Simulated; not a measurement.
{"material": "amorphous SiO₂/largely crystalline HfO₂ with an oxide layer of 50% Al and 50% Ta, at 10.9×10¹⁴ cations/cm²", "family": "thinner and thicker dipole layers between amorphous silica and largely crystalline hafnia", "design": {"dopant": "Ta", "codopant": "Al", "share": 50, "cations": 12}, "added_cations_1e14_per_cm2": {"Al": 5.44, "Ta": 5.44}, "method": "Learned potentials made this structure. NEP89 quenched the two films, and PET-MAD relaxed them, and then, with every mass set to 25 u, melted the middle of the stack at 5000 K, held it at 3200 K for 4.5 ps, cooled it to 1400 K in 9 ps and then to 100 K, and relaxed it. r²SCAN at 500 eV (PAW, Γ point, dipole correction) then relaxed it for up to 12 steps, towards 0.12 eV/Å. Atoms tagged 0 stayed where the potentials put them, and those tagged 2 moved as one body. The undoped stacks' and crystalline oxides' values were calculated beforehand in the DFT code, with the same PAW files. A threshold shift is the vacuum step of a blank, which is the same stack with a layer of HfO₂, less this stack's. The blank's layer has as many cations as this one. What HSE06 adds to the blank is taken from a blank with eight. No cell was tested for whether bonds still join the silica to the hafnia.", "check_against_measurements": "At this dose the method failed its check. With La, Al and Y, mean shifts from the blank were 0.37 V off, where predicting no shift gives 0.29, though the three came out in the measured order. From the stack with no layer, which wasn't the check's zero, they were 0.20 V off. The measured values were interpolated or scaled from other doses, and the other elements and quantities are unchecked at this one. Measured with Al alone, in other stacks: +40 mV for each 10¹⁴/cm² (Suarez-Segovia et al., IEEE Electron Device Letters), and +0.12 V for 0.56 nm of its oxide (Zheng et al., IEEE Transactions on Electron Devices, 2022). Measured with Ta alone, in other stacks: about +0.1 V from a cap of unknown dose (Sato et al., VLSI Symposium 2008).", "limits": "There is no silicon channel, gate metal or fixed charge, and the layer was put at the interface by hand. The potentials have no explicit long-range electrostatics. PET-MAD's energies favour large dipoles more than r²SCAN's do, so it probably exaggerates differences between layers. The slab's free faces can set its gap. The melt's height is fixed by an assumed volume for each oxide, which the added thickness mostly repeats.", "note": "This is one small glass. Its step scatters from glass to glass by 0.6 to 1.2 V, depending on the layer, so only the mean of many is a prediction. A state's shares are as the DFT code divides it among the atoms, and another division would give other shares.", "zero_of_the_shifts": "The blank only adds HfO₂ to HfO₂, which should shift nothing, yet its vacuum step lies 0.41 ± 0.05 V from that of the stack with no layer, for an unknown cause. So the zero of these shifts is unsure by about that much, and those from the blank were mostly more negative than the measured ones.", "threshold_shift_of_all_cells_V": {"mean": 0.024, "standard_error": 0.073, "cells": 128, "mean_from_the_stack_with_no_layer": 0.434}, "r2SCAN": {"vacuum_step_hafnia_less_silica_eV": -0.152, "slab_gap_eV": 3.416, "highest_filled_state_shares": {"O": 0.94, "Si": 0.0, "Hf": 0.05, "Ta": 0.0, "Al": 0.0}, "lowest_empty_state_shares": {"O": 0.36, "Si": 0.0, "Hf": 0.06, "Ta": 0.57, "Al": 0.01}, "threshold_shift_V": -0.409, "largest_force_left_eV_per_angstrom": 0.831, "dopants": {"Al": {"effective_coordination_number": 4.03, "oxygen_bond_angstrom": 1.797, "share_of_its_oxygens_on_Si": 0.15, "share_of_its_oxygens_on_Hf": 0.55}, "Ta": {"effective_coordination_number": 5.39, "oxygen_bond_angstrom": 1.975, "share_of_its_oxygens_on_Si": 0.15, "share_of_its_oxygens_on_Hf": 0.56}}, "Si_O_Si_bridges": 44, "oxygens_on_one_Si": 8, "O_O_bonds": 0}, "structure_from_the_learned_potentials": {"cell_angstrom": [10.5, 10.5, 31.0], "elements": "O O Si Si Si O O O Si O O Si O O Si O Si O Si Si O O O O O Si O Si O O O O Si O Si Si O O Si O O O O Si O O O O O O Si O O Si O O O O O O Si O Si O Si Si O O O Si Si O O O O O O O Hf O O Hf O Hf O Hf Hf O Hf O Hf Hf O O Hf O O O Hf O O O O O O Hf O O Hf O O Hf O O Hf O Hf O Hf O Hf Hf Hf O Hf O Hf O O O Hf O O O O O O O O O Hf O O Hf O Ta O O Al O O O O O O O Ta O O Ta O Al O Al Al O Ta O O Ta O O Al Ta O O O O Al O", "tags": "111000111001100110111010000111100000001000100111101011110011111010111000221111211121221112211211222122211221112111112111122122111212121122111112111111111111111111111111111111111111", "positions_angstrom": [[6.505, 10.36, 11.31], [0.293, 1.809, 10.071], [1.106, 5.638, 11.58], [5.177, 0.056, 7.173], [10.236, 8.836, 7.559], [8.065, 0.122, 8.872], [3.161, 2.61, 13.464], [0.015, 7.518, 14.369], [6.096, 0.491, 12.831], [1.141, 4.42, 7.953], [4.697, 5.555, 5.992], [2.157, 2.636, 12.199], [8.962, 2.573, 12.012], [2.021, 5.082, 5.588], [1.091, 3.98, 6.386], [1.765, 6.637, 12.646], [3.759, 9.443, 14.177], [6.965, 6.523, 7.136], [0.01, 9.442, 10.677], [4.828, 4.83, 9.793], [1.226, 6.127, 10.007], [5.476, 10.496, 8.736], [8.428, 6.717, 9.6], [4.266, 1.364, 6.774], [8.49, 2.088, 7.143], [3.159, 6.142, 6.118], [2.283, 10.496, 5.802], [6.708, 0.466, 9.788], [1.656, 4.146, 11.822], [2.761, 1.889, 10.871], [7.14, 4.373, 11.874], [9.384, 10.019, 6.763], [2.674, 8.983, 6.316], [4.204, 9.258, 6.894], [2.622, 1.268, 6.786], [8.585, 3.684, 6.8], [8.774, 4.814, 7.98], [2.877, 6.382, 7.706], [1.747, 1.046, 9.909], [6.706, 0.15, 6.567], [2.934, 7.616, 5.434], [1.292, 8.655, 7.148], [2.452, 7.246, 15.308], [8.154, 0.487, 7.294], [1.854, 2.555, 6.208], [10.07, 8.032, 11.358], [3.25, 4.766, 9.584], [7.082, 0.46, 14.089], [5.011, 3.557, 10.728], [9.471, 7.399, 7.366], [6.384, 2.979, 11.322], [7.084, 4.106, 6.209], [7.664, 6.928, 11.999], [10.1, 1.567, 11.554], [6.926, 2.072, 10.08], [5.474, 6.063, 10.656], [10.009, 3.853, 5.953], [5.543, 4.683, 8.356], [2.306, 9.013, 13.551], [9.914, 5.554, 11.759], [9.004, 6.84, 11.107], [5.584, 6.038, 13.349], [1.56, 7.595, 13.977], [2.164, 1.002, 8.346], [6.403, 5.891, 12.004], [2.068, 5.464, 8.769], [0.82, 1.808, 12.632], [1.536, 10.057, 10.597], [5.944, 2.096, 12.572], [8.352, 6.4, 7.998], [6.032, 5.204, 6.882], [10.206, 9.215, 9.14], [9.353, 3.192, 23.921], [1.848, 10.052, 23.302], [7.53, 8.757, 21.227], [10.045, 6.202, 19.602], [7.168, 6.114, 20.103], [6.988, 2.677, 16.973], [3.29, 8.453, 23.751], [2.008, 8.484, 18.186], [6.425, 0.006, 16.644], [6.192, 7.372, 21.467], [9.932, 8.536, 25.566], [5.899, 3.443, 22.637], [1.878, 1.458, 25.227], [3.059, 1.416, 23.564], [6.644, 10.027, 19.759], [4.852, 5.484, 22.376], [9.148, 4.021, 13.428], [4.107, 3.234, 23.717], [8.665, 1.273, 23.716], [0.644, 0.016, 21.568], [7.26, 4.883, 17.94], [6.789, 4.609, 24.462], [5.894, 10.457, 22.682], [5.396, 3.539, 20.623], [9.744, 6.886, 23.68], [7.191, 7.599, 25.492], [5.915, 6.473, 24.54], [6.421, 6.434, 16.123], [9.858, 10.028, 23.426], [1.483, 3.408, 23.428], [1.959, 8.504, 25.381], [6.741, 1.93, 23.542], [4.157, 6.769, 17.087], [0.605, 6.779, 25.141], [1.702, 6.668, 23.442], [4.55, 1.427, 21.941], [6.048, 6.548, 18.191], [2.314, 4.981, 21.753], [1.871, 4.883, 25.45], [3.494, 1.478, 20.109], [2.02, 1.596, 21.749], [9.056, 5.978, 16.586], [9.46, 1.907, 18.517], [5.082, 9.263, 21.03], [8.698, 5.096, 23.682], [2.392, 6.489, 19.778], [0.973, 3.332, 21.398], [7.875, 2.999, 19.528], [1.057, 6.71, 21.275], [3.002, 5.029, 23.742], [0.49, 3.241, 25.122], [5.432, 1.434, 18.957], [8.361, 8.396, 24.087], [9.874, 1.276, 25.409], [3.401, 8.476, 19.864], [10.178, 5.055, 21.876], [0.236, 0.461, 19.367], [7.358, 10.189, 24.085], [3.871, 5.033, 20.368], [9.894, 5.067, 25.462], [10.248, 3.312, 19.855], [5.375, 8.244, 23.304], [7.396, 6.758, 23.06], [2.862, 7.953, 21.817], [3.92, 6.619, 24.802], [4.286, 10.377, 23.989], [0.424, 8.614, 20.653], [9.994, 1.603, 22.012], [8.726, 4.776, 20.339], [7.004, 0.761, 21.222], [7.722, 4.241, 22.031], [0.666, 10.126, 25.015], [4.746, 8.185, 14.442], [4.422, 0.342, 17.119], [1.065, 5.876, 17.191], [7.054, 8.333, 18.28], [7.415, 1.394, 15.589], [8.232, 0.183, 18.761], [10.048, 3.214, 17.19], [2.268, 3.421, 16.231], [2.661, 3.311, 20.011], [8.222, 8.434, 15.54], [4.688, 1.92, 15.978], [8.897, 0.686, 16.413], [3.71, 3.327, 15.126], [4.704, 9.477, 18.525], [3.505, 10.022, 15.694], [8.123, 9.505, 17.027], [4.599, 10.421, 13.198], [10.069, 6.622, 17.892], [7.993, 3.058, 14.813], [0.53, 9.249, 18.906], [0.67, 4.24, 16.31], [3.433, 5.131, 14.534], [6.169, 3.213, 18.722], [9.841, 8.458, 17.834], [4.835, 4.605, 18.5], [7.364, 4.569, 16.003], [8.152, 5.554, 14.347], [5.521, 4.326, 15.473], [2.384, 7.086, 17.074], [4.713, 6.415, 15.07], [2.519, 10.215, 20.376], [9.618, 0.018, 11.507], [0.138, 4.272, 14.604], [4.844, 6.912, 19.894], [9.036, 6.963, 15.077], [3.078, 1.126, 18.116]]}, "structure_after_r2SCAN": {"cell_angstrom": [10.5, 10.5, 31.0], "elements": "O O Si Si Si O O O Si O O Si O O Si O Si O Si Si O O O O O Si O Si O O O O Si O Si Si O O Si O O O O Si O O O O O O Si O O Si O O O O O O Si O Si O Si Si O O O Si Si O O O O O O O Hf O O Hf O Hf O Hf Hf O Hf O Hf Hf O O Hf O O O Hf O O O O O O Hf O O Hf O O Hf O O Hf O Hf O Hf O Hf Hf Hf O Hf O Hf O O O Hf O O O O O O O O O Hf O O Hf O Ta O O Al O O O O O O O Ta O O Ta O Al O Al Al O Ta O O Ta O O Al Ta O O O O Al O", "tags": "111000111001100110111010000111100000001000100111101011110011111010111000221111211121221112211211222122211221112111112111122122111212121122111112111111111111111111111111111111111111", "positions_angstrom": [[6.511, 10.277, 11.205], [0.261, 1.681, 10.018], [1.012, 5.522, 11.496], [5.177, 0.056, 7.173], [10.236, 8.836, 7.559], [8.065, 0.122, 8.872], [3.086, 2.49, 13.436], [-0.246, 7.393, 14.15], [5.95, 0.369, 12.657], [1.141, 4.42, 7.953], [4.697, 5.555, 5.992], [2.085, 2.559, 12.166], [8.836, 2.423, 11.823], [2.021, 5.082, 5.588], [1.091, 3.98, 6.386], [1.656, 6.493, 12.576], [3.526, 9.373, 13.86], [6.965, 6.523, 7.136], [0.04, 9.351, 10.678], [4.818, 4.834, 9.776], [1.169, 6.1, 9.962], [5.476, 10.496, 8.736], [8.366, 6.729, 9.587], [4.266, 1.364, 6.774], [8.49, 2.088, 7.143], [3.159, 6.142, 6.118], [2.283, 10.496, 5.802], [6.703, 0.451, 9.738], [1.607, 4.048, 11.713], [2.726, 1.806, 10.868], [7.091, 4.298, 11.815], [9.384, 10.019, 6.763], [2.674, 8.983, 6.316], [4.204, 9.258, 6.894], [2.622, 1.268, 6.786], [8.585, 3.684, 6.8], [8.774, 4.814, 7.98], [2.877, 6.382, 7.706], [1.736, 0.961, 9.896], [6.706, 0.15, 6.567], [2.934, 7.616, 5.434], [1.292, 8.655, 7.148], [2.195, 7.212, 15.115], [8.154, 0.487, 7.294], [1.854, 2.555, 6.208], [10.08, 7.929, 11.316], [3.243, 4.794, 9.594], [6.9, 0.25, 13.924], [4.946, 3.556, 10.715], [9.471, 7.399, 7.366], [6.302, 2.913, 11.264], [7.084, 4.106, 6.209], [7.642, 6.865, 12.001], [10.041, 1.456, 11.481], [6.832, 2.058, 9.991], [5.507, 6.066, 10.589], [10.009, 3.853, 5.953], [5.543, 4.683, 8.356], [2.059, 8.919, 13.281], [9.822, 5.434, 11.631], [8.967, 6.787, 11.08], [5.412, 5.944, 13.218], [1.316, 7.523, 13.803], [2.164, 1.002, 8.346], [6.369, 5.832, 11.964], [2.068, 5.464, 8.769], [0.722, 1.766, 12.58], [1.565, 9.964, 10.569], [5.84, 1.989, 12.471], [8.352, 6.4, 7.998], [6.032, 5.204, 6.882], [10.206, 9.215, 9.14], [8.78, 2.869, 23.548], [1.275, 9.73, 22.93], [6.993, 8.538, 21.145], [9.612, 5.916, 19.295], [6.763, 5.955, 19.838], [6.998, 2.356, 16.784], [2.717, 8.13, 23.378], [1.627, 8.279, 17.846], [6.108, -0.223, 16.377], [5.665, 7.094, 21.169], [9.359, 8.213, 25.193], [5.36, 3.084, 22.281], [1.305, 1.135, 24.854], [2.486, 1.093, 23.192], [6.233, 9.813, 19.515], [4.303, 5.148, 21.987], [8.98, 3.872, 13.224], [3.534, 2.912, 23.344], [8.092, 0.95, 23.344], [0.082, -0.281, 21.214], [6.915, 4.598, 17.774], [6.216, 4.286, 24.089], [5.345, 10.125, 22.368], [4.896, 3.224, 20.21], [9.171, 6.563, 23.307], [6.618, 7.276, 25.12], [5.342, 6.15, 24.168], [6.178, 6.258, 15.957], [9.286, 9.705, 23.053], [0.91, 3.085, 23.055], [1.386, 8.181, 25.008], [6.161, 1.624, 23.287], [3.854, 6.606, 16.871], [0.032, 6.456, 24.768], [1.129, 6.345, 23.07], [4.028, 1.13, 21.595], [5.709, 6.294, 17.985], [1.763, 4.682, 21.35], [1.298, 4.56, 25.078], [2.961, 1.172, 19.798], [1.484, 1.283, 21.368], [8.698, 5.843, 16.368], [8.916, 1.709, 18.086], [4.59, 8.998, 20.662], [8.125, 4.773, 23.309], [1.934, 6.214, 19.38], [0.41, 3.018, 21.019], [7.324, 2.667, 19.263], [0.535, 6.406, 20.883], [2.429, 4.706, 23.369], [-0.083, 2.918, 24.749], [5.01, 1.053, 18.73], [7.788, 8.073, 23.714], [9.301, 0.953, 25.036], [2.951, 8.176, 19.535], [9.624, 4.727, 21.517], [-0.237, 0.294, 18.992], [6.785, 9.866, 23.712], [3.364, 4.717, 20.007], [9.322, 4.744, 25.089], [9.728, 3.069, 19.449], [4.802, 7.921, 22.931], [6.82, 6.412, 22.718], [2.349, 7.638, 21.452], [3.347, 6.296, 24.43], [3.713, 10.054, 23.616], [-0.068, 8.346, 20.266], [9.475, 1.325, 21.643], [8.186, 4.472, 19.975], [6.546, 0.521, 21.003], [7.163, 3.919, 21.645], [0.093, 9.803, 24.642], [4.497, 8.123, 14.275], [4.086, 0.093, 16.937], [0.718, 5.705, 16.893], [6.707, 8.099, 18.065], [7.316, 1.196, 15.351], [7.78, -0.03, 18.508], [9.514, 3.194, 16.813], [1.942, 3.275, 16.071], [2.162, 3.001, 19.652], [7.883, 8.248, 15.26], [4.456, 2.046, 16.412], [8.69, 0.41, 16.225], [3.521, 3.206, 15.134], [4.306, 9.142, 18.178], [3.265, 10.164, 15.264], [7.734, 9.242, 16.801], [4.431, 10.275, 12.853], [9.744, 6.449, 17.641], [7.875, 2.831, 14.567], [0.198, 9.11, 18.569], [0.35, 4.081, 16.076], [3.269, 5.007, 14.591], [5.676, 2.865, 18.336], [9.484, 8.261, 17.552], [4.432, 4.333, 18.109], [7.277, 4.312, 15.832], [7.933, 5.358, 14.148], [5.478, 4.072, 15.267], [2.067, 6.871, 16.82], [4.549, 6.364, 14.926], [1.977, 9.885, 20.001], [9.634, -0.106, 11.52], [-0.024, 4.214, 14.352], [4.382, 6.596, 19.59], [8.76, 6.815, 14.837], [2.606, 0.751, 17.839]]}, "run_times": ["melt and quench of 2 cells with the learned potential PET-MAD, 64 runs (180 atoms): 3,320 to 6,117 s each on 4 vCPUs (AMD EPYC, Intel Xeon).", "r²SCAN relaxation, 128 runs (180 atoms): 128 to 906 s each on 16 vCPUs (AMD EPYC, Intel Xeon).", "HSE06 single point, 4 runs (180 atoms): 454 to 671 s each on 16 vCPUs (AMD EPYC)."]}